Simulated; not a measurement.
{"title": "The resistivity that dilute F adds to PtSi", "method": "Plane-wave PAW DFT in our DFT code, at 570 eV with a Fermi–Dirac smearing of 0.1 eV. In a small cell of 64 sites, PBEsol relaxed each defect from one or more shaken starts with no symmetry, and the lowest end was searched for lower electronic and magnetic states in each functional but LAK, which is run without spin, and only where PBEsol finds no moment. A moment that gains under 0.01 eV is dropped. That form, and up to two within 0.2 eV of it, were then relaxed with their symmetry held in a large cell of 192 sites at the crystal's own lattice, which chose between them. The resistivity is that of a lone defect in the infinite metal, to all orders in the large cell's self-consistent potential (on 3×3×3 k-points), and is averaged over its equivalent sites and orientations. One at.% is one defect for each 100 of the crystal's atoms. r²SCAN, RPBE and LAK take the same structure, scaled to their own volume of the crystal. It's the cold, dilute limit, with no phonons, clusters or Kondo effect, and with no spin–orbit coupling unless that is named.", "our tests": "In our r²SCAN tests on about ten symmetric defects in six good metals, a denser mesh or a smearing of 0.04 eV changed the resistivity by at most 2%, and a cell of half the size by at most 4% (or 5% for one very weak scatterer). On 28 impurities' places, about twice as many fresh starts of the same kinds found nothing lower by more than about 0.01 eV, but other kinds of start often did. The functionals' spread is no bound on the error. Every guest between the sites also had a separate search, which began with it in a host atom's place. That found a lower form for about one in twelve, all in compounds, and their records give that form or tell of it. About half of all the guests between the sites also had a wider search in VASP, which led to a form lower than ours for about 4% of them, so some of the rest probably have one too. Where H, B, C, N, O, F, P, S, Cl or Ar stands for a host atom, it was also searched from farther off that site. That found a lower form or pair at about one site in five, as their records say. Other guests had that search only in a few roomy hosts. About 600 of the searched sites also had a wider search in VASP, which led to a still lower form or pair at about 4% of them, so some of the rest probably have one too.", "lab check": "This method passed its lab check on elemental metals. The main method differed from the measured residual resistivities of 67 solutes and vacancies, in 12 elemental metals, by 30% on average, where our limit for passing is 35%. The 6 vacancies were off by a factor of 1.6 on average (5 too high), and the 12 solutes in cobalt by a factor of 1.6 on average (11 too low). The worst was a magnetic solute, too low by a factor of 4.9 in r²SCAN, but within a quarter in three other functionals. The main method differed from 6 less certain values, among them Ru's only two, by a factor of 2.3 on average. We found no measurement for Rh, Ir or a compound.", "host": {"formula": "PtSi", "structure": "MnP type", "space group": "Pnma (62)", "a, b and c in PBEsol, Å": [5.58, 3.608, 5.919], "note": "In r²SCAN this crystal distorted by about 0.1 Å throughout its point defects' cells, so PBEsol relaxes it, and the other functionals only take that structure. In our separate runs the perfect crystal also has imaginary harmonic phonons in r²SCAN and RPBE, and very slight ones in PBEsol, though they hadn't converged with their meshes."}, "defects": [{"defect": "F between the sites", "the added resistivity in the dilute limit, in µΩ·cm per at.%, as a mean over directions": {"PBEsol": 28.9, "r²SCAN": 29.5, "RPBE": 29.0, "LAK": 30.3}, "the methods' range, as % of their mean": 5, "that resistivity along each axis, in PBEsol": {"a": 25.1, "b": 27.4, "c": 34.2}, "that resistivity from the small cell, in PBEsol": {"relaxed": 26.7, "relaxed, with spin–orbit coupling": 29.3}, "the relaxed defect, in PBEsol": {"nearest atoms' distances from it, Å (and those of their sites in the perfect crystal)": ["1 Si at 1.62 (0.87)"], "largest move of a host atom, Å": 0.82, "swelling of the crystal at a fixed number of sites, Å³, from the stress": 14.1, "Bader charge, e": -0.9, "host atoms' median Bader charges, e": {"Si": 1.13, "Pt": -1.13}}, "search": {"starts": 7, "of which ended in this form": 5, "next lowest ends, in PBEsol": [{"eV higher, in the small cell": 0.21, "nearest atoms": {"Si": 2}, "shortest distance, Å": 1.77}, {"eV higher, in the small cell": 0.34, "nearest atoms": {"Si": 1}, "shortest distance, Å": 1.71}]}, "doubts": ["Some of these results are doubtful; see the notes after them."], "notes_on_the_results": {"doubts": ["A host atom has moved 0.82 Å from its site, so the name says only how the defect began, and the method is less reliable for it."]}}, {"defect": "F bound to a vacancy on the Si site", "the added resistivity in the dilute limit, in µΩ·cm per at.%, as a mean over directions": {"PBEsol": 41.8, "r²SCAN": 42.3, "RPBE": 43.0, "LAK": 43.7}, "the methods' range, as % of their mean": 4, "that resistivity along each axis, in PBEsol": {"a": 35.6, "b": 38.0, "c": 51.9}, "that resistivity from the small cell, in PBEsol": {"relaxed": 44.0, "with the host's atoms left on their sites": 38.7, "relaxed, with spin–orbit coupling": 47.9}, "the relaxed defect, in PBEsol": {"nearest atoms' distances from it, Å (and those of their sites in the perfect crystal)": ["1 Si at 1.70 (1.94)"], "largest move of a host atom, Å": 0.43, "distance from the site's middle, Å": 0.95, "swelling of the crystal at a fixed number of sites, Å³, from the stress": 1.1, "Bader charge, e": -0.88, "host atoms' median Bader charges, e": {"Si": 1.13, "Pt": -1.13}}, "search": {"starts": 7, "of which ended in this form": 2, "next lowest ends, in PBEsol": [{"eV higher, in the small cell": 0.32, "nearest atoms": {"Pt": 6, "Si": 3}, "shortest distance, Å": 2.43}, {"eV higher, in the small cell": 0.32, "nearest atoms": {"Pt": 5, "Si": 1}, "shortest distance, Å": 2.36}]}, "doubts": ["Some of these results are doubtful; see the notes after them."], "notes_on_the_results": {"doubts": ["Even the large cell's outer half moves by 0.04 Å (rms), where under 0.01 is usual, so the defect's resistivity and energy may depend on the cell."]}}, {"defect": "F bound to a vacancy on the Pt site", "the added resistivity in the dilute limit, in µΩ·cm per at.%, as a mean over directions": {"PBEsol": 26.7, "r²SCAN": 26.8, "RPBE": 27.2, "LAK": 27.3}, "the methods' range, as % of their mean": 2, "that resistivity along each axis, in PBEsol": {"a": 22.1, "b": 26.7, "c": 31.3}, "that resistivity from the small cell, in PBEsol": {"relaxed": 25.8, "with the host's atoms left on their sites": 21.7, "relaxed, with spin–orbit coupling": 28.1}, "the relaxed defect, in PBEsol": {"nearest atoms' distances from it, Å (and those of their sites in the perfect crystal)": ["1 Si at 1.82 (1.69)", "1 Si at 1.83 (1.76)"], "largest move of a host atom, Å": 0.2, "distance from the site's middle, Å": 1.08, "swelling of the crystal at a fixed number of sites, Å³, from the stress": 0.4, "Bader charge, e": -0.97, "host atoms' median Bader charges, e": {"Si": 1.12, "Pt": -1.12}}, "search": {"starts": 11, "of which ended in this form": 1, "next lowest ends, in PBEsol": [{"eV higher, in the large cell": 0.06, "nearest atoms": {"Si": 1}, "shortest distance, Å": 1.64}, {"eV higher, in the small cell": 0.32, "nearest atoms": {"Si": 1}, "shortest distance, Å": 1.7}, {"eV higher, in the small cell": 0.51, "nearest atoms": {"Si": 1}, "shortest distance, Å": 1.72}]}}], "where it sits": {"about": "Each place's energy over the lowest one's, in eV, with any host atom that it replaces returned to the crystal. Vibrations are left out, and this doesn't say how much dissolves. The energies depend on the host's chemical potentials, and are given at the two outer bounds, where one of its own point defects costs nothing. A compound that forms a second phase first can stop an eV or more short of either. A functional is left out if those defects lack it, or if in it they would form by themselves. A place that is lowest at both bounds is lowest at any composition, and otherwise these don't settle it.", "at the bound that is rich in Pt": {"between the sites": {"PBEsol": 1.27, "r²SCAN": 1.17, "RPBE": 1.12}, "bound to a vacancy on the Si site": {"PBEsol": 0.0, "r²SCAN": 0.0, "RPBE": 0.0}, "bound to a vacancy on the Pt site": {"PBEsol": 0.29, "r²SCAN": 0.01, "RPBE": 0.06}}, "at the bound that is rich in Si": {"between the sites": {"PBEsol": 1.94, "r²SCAN": 1.71, "RPBE": 1.64}, "bound to a vacancy on the Si site": {"PBEsol": 1.64, "r²SCAN": 1.1, "RPBE": 1.1}, "bound to a vacancy on the Pt site": {"PBEsol": 0.0, "r²SCAN": 0.0, "RPBE": 0.0}}, "halfway between those": {"between the sites": {"PBEsol": 1.46, "r²SCAN": 1.43, "RPBE": 1.35}, "bound to a vacancy on the Si site": {"PBEsol": 0.67, "r²SCAN": 0.54, "RPBE": 0.52}, "bound to a vacancy on the Pt site": {"PBEsol": 0.0, "r²SCAN": 0.0, "RPBE": 0.0}}}, "series": ["The resistivity of F between the sites in conductors for wiring", "The resistivity of foreign atoms between the sites of PtSi", "The resistivity of F in place of an atom in conductors for wiring", "The resistivity of foreign atoms on the Si site of PtSi", "The resistivity of foreign atoms on the Pt site of PtSi"], "structures, in PBEsol": {"crystal": {"primitive vectors, Å": [[0.0, -3.6078, 0.0], [-5.5804, 0.0, 0.0], [0.0, 0.0, -5.9187]], "atoms, Å": ["Si -1.7996 -2.7058 -2.4607", "Si -3.7808 -0.9019 -3.4579", "Si -4.5898 -2.7058 -0.4986", "Si -0.9906 -0.9019 -5.42", "Pt -2.8051 -2.7058 -4.7822", "Pt -2.7753 -0.9019 -1.1365", "Pt -0.0149 -2.7058 -4.0958", "Pt -5.5654 -0.9019 -1.8229"], "supercell, in primitive vectors": [[-3, 2, 0], [-3, -2, 0], [3, 0, 2]]}, "F between the sites": {"place in the crystal, Å": [-1.046, -1.352, -4.672], "nearest atoms, from there": ["F 0 0 0", "Si -0.014 1.19 -1.101", "Pt 1.346 -1.653 0.693", "Pt -1.92 -1.611 -0.073", "Si -0.701 -1.462 2.14", "Pt 1.092 2.538 0.583", "Pt -1.898 2.28 -0.143", "Si -2.728 0.379 1.156", "Si 2.063 -1.399 -1.705", "Pt 1.078 0.474 2.829", "Pt -1.84 0.485 -2.458", "Si 2.856 0.44 1.201", "Si -0.734 2.221 2.149", "Si 0.031 -3.107 -0.72", "Pt 1.089 0.398 -3.068", "Si 2.134 2.277 -1.787", "Pt -1.699 0.372 3.481", "Si -0.761 -1.35 -3.672", "Pt 3.944 -1.344 -0.12", "Si -3.572 -1.335 -1.776", "Si 0.054 4.2 -0.773", "Pt -1.734 -3.207 -2.4", "Pt 3.866 2.231 -0.108", "Si -2.76 -3.276 1.272", "Si -0.801 2.288 -3.768", "Pt 1.062 -3.242 2.949"]}, "F bound to a vacancy on the Si site": {"place in the crystal, Å": [-1.8, -2.706, -2.461], "nearest atoms, from there": ["F -0.744 0.57 -0.158", "Pt 1.809 0.025 -1.688", "Pt -1.067 -1.908 1.356", "Pt 1.775 -1.793 0.636", "Si -1.884 1.56 -0.94", "Pt 1.859 1.913 0.641", "Pt -1.053 -0.189 -2.586", "Si -1.913 -1.8 -0.998", "Pt -1.093 2.064 1.65", "Si 2.722 0.031 1.889", "Si -2.741 0.039 1.959", "Si 0.765 -1.757 2.892", "Si 0.743 1.744 -2.924", "Si 0.01 3.519 0.059", "Si 0.78 -1.762 -2.955", "Si 0.861 1.807 2.911", "Si -0.001 -3.553 -0.004", "Pt -1.009 -0.002 3.63", "Si 3.566 -1.795 -0.998", "Si 3.584 1.754 -1.018", "Pt -3.773 0.064 -1.655", "Pt -3.732 1.828 0.613", "Pt -3.769 -1.747 0.622", "Pt -1.032 3.401 -2.249", "Pt 1.778 -3.544 -1.649", "Pt 1.763 3.641 -1.642", "Pt -1.002 -3.688 -2.328"]}, "F bound to a vacancy on the Pt site": {"place in the crystal, Å": [-2.805, -2.706, -4.782], "nearest atoms, from there": ["F 0.083 0.446 0.981", "Si -1.617 0.001 -1.521", "Si -1.107 1.798 1.287", "Si -1.158 -1.823 1.297", "Si 1.81 -1.783 -0.604", "Si 1.851 1.783 -0.647", "Si 1.175 0.036 2.384", "Pt -2.751 -0.013 0.661", "Pt 0.033 -1.742 -2.271", "Pt 0.036 1.773 -2.265", "Pt 2.854 -0.027 0.656", "Pt -0.001 -3.448 -0.002", "Pt -0.021 3.498 -0.001", "Si 1.016 0.008 -3.59", "Pt 0.023 -1.702 3.574", "Pt 0.022 1.836 3.657", "Si 3.821 -0.01 -1.648", "Si -3.759 1.809 -0.645", "Si -3.763 -1.83 -0.637", "Si -1.793 3.574 -1.642", "Si -1.798 -3.594 -1.625", "Si 1.001 -3.564 2.306", "Si 0.984 3.593 2.303", "Pt -2.75 1.748 -2.945", "Pt -2.75 -1.783 -2.936", "Pt -2.777 1.78 2.974"]}}, "run_times": ["PBEsol relaxation of the perfect crystal in our DFT code (8 atoms): 22 s on 8 vCPUs (AMD EPYC).", "PBEsol relaxations from several starts, without symmetry, in our DFT code, 3 runs (64 to 65 atoms): 784 to 2,555 s each on 16 vCPUs (AMD EPYC, Intel Xeon).", "PBEsol search for lower electronic states in our DFT code, 3 runs (64 to 65 atoms): 220 to 680 s each on 16 vCPUs (AMD EPYC, AMD EPYC 9755, Intel Xeon).", "r²SCAN stresses of the perfect crystal, for its volume, in our DFT code (8 atoms): 45 s on 8 vCPUs (AMD EPYC).", "r²SCAN search for lower electronic states in our DFT code, 3 runs (64 to 65 atoms): 836 to 1,087 s each on 16 vCPUs (Intel Xeon, Intel Xeon 6975P-C, Intel Xeon Platinum 8488C).", "RPBE stresses of the perfect crystal, for its volume, in our DFT code (8 atoms): 37 s on 8 vCPUs (AMD EPYC).", "RPBE search for lower electronic states in our DFT code, 3 runs (64 to 65 atoms): 327 to 521 s each on 16 vCPUs (AMD EPYC 9755, Intel Xeon, Intel Xeon 6975P-C).", "PBEsol relaxation in our DFT code, in which at least one calculation stopped for want of memory, 4 runs: 698 to 1,121 s each on 16 vCPUs (AMD EPYC 9755, Intel Xeon).", "PBEsol relaxation in our DFT code, 4 runs (192 to 193 atoms): 25 to 34 s each on one H100.", "PBEsol residual resistivity in our DFT code, 8 runs (64 to 193 atoms): 91 to 1,407 s each on 16 vCPUs (AMD EPYC, AMD EPYC 9755, Intel Xeon, Intel Xeon 6975P-C).", "r²SCAN residual resistivity in our DFT code, 3 runs (192 to 193 atoms): 556 to 1,723 s each on 16 vCPUs (AMD EPYC 9R45, Intel Xeon).", "RPBE residual resistivity in our DFT code, in which at least one calculation stopped for want of memory, 2 runs: 365 to 380 s each on 16 vCPUs (AMD EPYC 9R45, Intel Xeon).", "RPBE residual resistivity in our DFT code, 2 runs (192 to 193 atoms): 24 to 34 s each on one H100.", "LAK stresses of the perfect crystal, for its volume, in our DFT code (8 atoms): 73 s on 8 vCPUs (Intel Xeon).", "LAK residual resistivity in our DFT code, in which at least one calculation stopped for want of memory, 3 runs: 683 to 1,755 s each on 16 vCPUs (Intel Xeon, Intel Xeon 6975P-C).", "LAK residual resistivity in our DFT code, 3 runs (192 to 193 atoms): 33 to 38 s each on one H100.", "PBEsol+SOC residual resistivity in our DFT code, in which at least one calculation stopped for want of memory, 3 runs: 431 to 467 s each on 16 vCPUs (AMD EPYC, AMD EPYC 9R45).", "PBEsol+SOC residual resistivity in our DFT code, 3 runs (64 to 65 atoms): 33 to 41 s each on one H100.", "PBEsol single point on the perfect supercell in our DFT code, 2 runs (64 to 192 atoms): 10 to 32 s each on 16 vCPUs (AMD EPYC).", "r²SCAN single point on the perfect supercell in our DFT code (192 atoms): 41 s on 16 vCPUs (AMD EPYC).", "RPBE single point on the perfect supercell in our DFT code (192 atoms): 35 s on 16 vCPUs (AMD EPYC).", "PBEsol stresses of the perfect crystal, for its volume, in our DFT code (8 atoms): 42 s on 8 vCPUs (AMD EPYC).", "RPBE residual resistivity in our DFT code (192 atoms): 1,790 s on 16 vCPUs (Intel Xeon)."]}